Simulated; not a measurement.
{"formula": "Ag2GeO3", "space_group": "P2_12_12_1", "property": "Seebeck coefficient against doping and temperature", "of": {"carriers": "electrons"}, "method": {"name": "Boltzmann equation at a constant relaxation time, on r²SCAN's bands with spin–orbit coupling", "program": "The DFT code and BoltzTraP2 26.3.1", "known_error": "In our tests on 18 doped crystals with gaps under 1 eV in r²SCAN, it missed 76 measured coefficients by 24 μV/K in the median, and nine in ten by under 100. Our checks add no k-points between the lines that a note describes, so a value can occasionally be off by several times what they show, above all where many bands cross near an edge, as in a supercell."}, "notes": ["The undoped values hang on the gap, and the coefficient above all on the assumption that electrons and holes have the same relaxation time. At 300 K they hold only for a perfect crystal, since a real one's defects can outnumber so few carriers.", "Each mass is that of one parabolic band with as many electrons and the same conductivity or Seebeck coefficient. Those are of the electrons alone, and count the undoped crystal's own among them.", "The values without an axis are for grains of all orientations side by side.", "While one sign of carrier conducts, the coefficient depends on how the relaxation time changes with energy, and not on its length. The second set of values has scattering in proportion to the density of states, which in doped crystals missed measurements by more, nearly always falling short, and sometimes had the wrong sign.", "The highest power factor is sought among the dopings of 10¹⁷ to 10²¹ per cm³ that give the coefficient the carriers' own sign, and leave the Fermi level within 0.5 eV of the gap.", "Doping only moves the Fermi level in the static crystal's bands, which is crude at 10²¹ per cm³. Phonon drag and polarons are left out, and whether the crystal can be so doped or so heated isn't calculated.", "The remaining notes are on the crystal's structure and ground state.", "r²SCAN puts Cu's and Ag's filled d levels too high, so such a compound's gap is typically 0.8 to 1.5 eV too narrow, and can close."], "caution": "Some of these results are doubtful; see the notes after them.", "structure": {"cell": {"a": 4.655, "b": 6.985, "c": 10.569}, "sites": [["Ag", "4a", 0.0174, 0.1039, 0.2729], ["Ag", "4a", 0.0905, 0.1292, 0.6245], ["Ge", "4a", 0.019, 0.6319, 0.5646], ["O", "4a", 0.1516, 0.9154, 0.959], ["O", "4a", 0.1945, 0.6436, 0.7107], ["O", "4a", 0.2279, 0.3282, 0.9404]], "relaxed_in": "r²SCAN", "starting_structure": "a calculated one from the Materials Project"}, "values": {"net_doping_per_cm3": [1e+18, 1e+19, 1e+20, 1e+21], "seebeck_coefficient_microvolt_per_K": {"300 K": [-420, -226, -69, null], "600 K": [-329, -296, -123, null], "900 K": [-243, -250, -160, null]}, "seebeck_coefficient_with_scattering_by_density_of_states_microvolt_per_K": {"300 K": [-387, -196, -52, null], "600 K": [-380, -269, -97, null], "900 K": [-275, -253, -130, null]}, "seebeck_coefficient_by_axis_microvolt_per_K": {"a": {"300 K": [null, null, -70, null], "600 K": [-311, -296, -123, null], "900 K": [-232, -243, -160, null]}, "b": {"300 K": [-428, -234, -74, null], "600 K": [-273, -301, -130, null], "900 K": [-203, -229, -167, null]}, "c": {"300 K": [null, null, -66, null], "600 K": [-374, -294, -118, null], "900 K": [-277, -267, -156, null]}}, "conductivity_over_relaxation_time_1e18_per_ohm_m_s": {"300 K": [null, null, 5.9, null], "600 K": [0.16, 0.6, 5.9, null], "900 K": [0.98, 1.3, 6.0, null]}, "conductivity_over_relaxation_time_by_axis_1e18_per_ohm_m_s": {"a": {"300 K": [null, null, 5.9, null], "600 K": [0.16, 0.59, 5.9, null], "900 K": [0.99, 1.3, 5.9, null]}, "b": {"300 K": [0.034, 0.35, 4.1, null], "600 K": [0.11, 0.4, 4.2, null], "900 K": [0.73, 0.92, 4.3, null]}, "c": {"300 K": [null, null, 7.7, null], "600 K": [0.2, 0.8, 7.6, null], "900 K": [1.2, 1.6, 7.6, null]}}, "undoped_seebeck_coefficient_microvolt_per_K": {"300 K": -413, "600 K": -299, "900 K": -242}, "undoped_seebeck_coefficient_with_scattering_by_density_of_states_microvolt_per_K": {"300 K": -726, "600 K": -397, "900 K": -277}, "undoped_seebeck_coefficient_by_axis_microvolt_per_K": {"a": {"300 K": null, "600 K": -271, "900 K": -229}, "b": {"300 K": -149, "600 K": -215, "900 K": -198}, "c": {"300 K": null, "600 K": -370, "900 K": -277}}, "undoped_conductivity_over_relaxation_time_1e18_per_ohm_m_s": {"300 K": 0.00076, "600 K": 0.13, "900 K": 0.96}, "undoped_conductivity_over_relaxation_time_by_axis_1e18_per_ohm_m_s": {"a": {"300 K": null, "600 K": 0.13, "900 K": 0.97}, "b": {"300 K": 0.00059, "600 K": 0.097, "900 K": 0.72}, "c": {"300 K": null, "600 K": 0.16, "900 K": 1.2}}, "undoped_carriers_of_each_sign_per_cm3": {"300 K": 1.1e+16, "600 K": 2e+18, "900 K": 1.5e+19}, "fermi_level_above_the_conduction_band_bottom_eV": {"300 K": [-0.06, 0.01, 0.14, null], "600 K": [-0.12, -0.05, 0.13, null], "900 K": [-0.08, -0.06, 0.11, null]}, "conductivity_mass_in_electron_masses": {"300 K": [null, null, 0.48, null], "600 K": [0.49, 0.49, 0.48, null], "900 K": [0.48, 0.48, 0.48, null]}, "seebeck_mass_in_electron_masses": {"300 K": [0.56, 0.56, 0.51, null], "600 K": [0.53, 0.53, 0.5, null], "900 K": [0.51, 0.51, 0.49, null]}, "highest_power_factor_over_relaxation_time_1e10_W_per_m_K2_s": {"300 K": null, "600 K": 9.0, "900 K": 15}, "doping_at_that_power_factor_per_cm3": {"300 K": null, "600 K": 8e+19, "900 K": 1e+20}, "seebeck_coefficient_at_that_power_factor_microvolt_per_K": {"300 K": null, "600 K": -142, "900 K": -141}, "gap_of_these_bands_eV": 0.41}, "ground_state": {"method": "r²SCAN", "program": "dft", "energy_above_hull_meV_per_atom": 15, "magnetic_order": "none"}, "notes_on_the_results": {"notes": ["The undoped crystal's own electrons and holes change the coefficient by 10 μV/K or more up to 10¹⁸ per cm³ at 600 K and up to 10¹⁹ at 900 K, and the second set's often at heavier doping and lower temperature too. Those values hang on the gap, and on giving electrons and holes the same relaxation time. r²SCAN usually makes a gap too narrow. HSE06 gives these bands a gap of 1.29 eV.", "The bands have a gap of 0.41 eV, against a gap of 0.43 eV without spin–orbit coupling.", "Within 0.3 eV of their bottom, the conduction bands have minima at Γ (one valley).", "The sums count the calculated bands' states within 1.2 eV of the band edges, with BoltzTraP2's limit on the Fermi function's argument (fd._FD_XMAX) set to 60. For the second set, our script finds the mean squared velocity at each energy in bins of 0.005 meV, on up to eight randomly shifted k-meshes.", "BoltzTraP2 interpolated the bands from 340 k-points that symmetry leaves distinct, and misses further points near the edges by about 1 meV. The crystal's lattice planes lie up to 10.6 Å apart, so each k-point near a band edge was put on a line of 12 across the zone, at right angles to those planes. As a check, the sums were repeated with lines of half as many, and with a Fourier series that is smoother from one line to the next, each time with other random shifts. That changes the given tables of Seebeck coefficients and conductivities by 5% or less, with a coefficient's size taken as at least 86 μV/K and at most 500. Any that it changes by over 5%, or doesn't give, is null, as is an axis's coefficient wherever its conductivity is. So is any mass or power factor that rests on one, or itself changes by over 10%, or whose best doping isn't settled.", "A Seebeck coefficient is also null where the Fermi level would lie over 0.5 eV beyond the gap, which wasn't calculated."]}, "run_times": {"this_property": ["r²SCAN+SOC single point with band energies, 5 runs (24 atoms, 48 k-points): from 59 s (bands at 30 k-points) to 5.0 min (bands at 106 k-points) on 16 vCPUs, summing to 14 min.", "BoltzTraP2, band interpolation and Boltzmann transport, 3 runs (24 atoms, 22 bands): from 10 s (243 irreducible k-points) to 15 s (340 irreducible k-points) on 4 vCPUs (AMD EPYC), summing to 37 s.", "BoltzTraP2, band interpolation and search for valleys (24 atoms, 22 bands, 133 irreducible k-points): 2 s on 4 vCPUs (Intel Xeon).", "Together these used 3.7 vCPU-hours."]}}